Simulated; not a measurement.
{"fragment": "Rh(acac)(CO)", "formula": "RhC6H7O3", "abbreviations": {"acac": "acetylacetonate, C5H7O2"}, "face": "MnP-type RhSi(011)", "about": "Part of a network of reactions for the thermal atomic layer deposition of RhSi on itself. The slab was cut from the crystal at rev-vdW-DF2's lattice (a = 5.570, b = 3.107, c = 6.393 Å), and is 7.0 Å thick, with its lowest 50% of atoms held and Si outermost. In rev-vdW-DF2 it had the lowest surface energy of 38 endings of 9 low-index faces that aren't polar, each in its smallest cell, at chemical potentials midway between those of the film's equilibria with its two neighbouring solids. In rev-vdW-DF2's tests of this slab with Cl, CO and an adatom, a finer k-mesh than the energies' moved an energy of adsorption by up to 0.02 eV (1.2%), and more held layers by 0.05 eV (3.8%), where the percentages are of those energies' mean size. The film is taken to be this form of the crystal, though it may grow in another, or be amorphous.", "method": "Plane-wave PAW DFT. rev-vdW-DF2 made the structures and vibrations, from starts that learned potentials proposed, and r²SCAN+rVV10, optB88-vdW and RPBE are single points on those structures. optB88-vdW is close kin to rev-vdW-DF2, so their agreement shows little, and RPBE has no dispersion, so it binds large fragments too weakly. A star marks what is adsorbed. Each fragment is alone in its cell on a clean face, where a film that grows is crowded and rough. Energies are electronic, with no zero-point energy unless they say so. The slab is Rh48Si48, with its lowest 48 atoms held, in a cell of 1.58 nm² by 25 Å, with a dipole correction. Its k-mesh is 2×2 shifted for structures and 2×2 shifted for energies, which are extrapolated from a Gaussian smearing of 0.2 eV. Each energy had a search for lower electronic states. rev-vdW-DF2's also tested for a magnet, and the other methods have spin only where it found one. Free molecules and solids were relaxed in rev-vdW-DF2 too, in cells and meshes of their own, and each method has one cutoff for them and the slab. Atoms count as bonded within 1.22 times the sum of their covalent radii plus 0.1 Å, and hollows of different stacking aren't told apart. Wavenumbers are with the slab held still, so by the reduced mass the stretch of a bond to one of its atoms is too low, by up to about half where that atom is much the lighter.", "search": "The learned potential PET-MAD relaxed 112 starts, which were made by docking it at random sites. It then tried 96 changes to the lowest. Another learned potential relaxed 144 more starts. DFT relaxed 5 of the proposed structures. Its state came from none of those searches' starts, but from a second search or a saddle's descent.", "known_errors": ["Against 9 binding energies of H, O and small molecules on Ru, Rh and Ir, derived from measurements, the mean absolute error was 0.33 eV (29% of the mean size) in rev-vdW-DF2, 0.49 (43%) in r²SCAN+rVV10, 0.33 (29%) in optB88-vdW and 0.29 (25%) in RPBE. In rev-vdW-DF2, all of them were too strong. RPBE's error is mostly that of NH₃ and two alkanes, which it binds too weakly or not at all. In rev-vdW-DF2, 7 differences between them of over 0.2 eV (0.61 on average) were 25% off, and 100% had the right sign. So rev-vdW-DF2 missed our pass mark (0.2 eV and 25%, with differences under 50% off and 85% right in sign). Trends between faces are barely tested. No measured case had a halogen, a precursor or a large ligand, or was on Mo or a compound.", "In all 26 whole reactions that were checked against tabulated enthalpies (of metal halides, carbonyls and RuO₄), all four methods put the way from the gaseous precursor to the film too far uphill, by a mean 1.6 to 1.9 eV a molecule (47% to 57% of the mean size). Their spread doesn't show this error, and how it's shared among the steps is unknown.", "A random 75 early fragments were searched again, about three times as hard and from another seed. In rev-vdW-DF2 that found a state over 0.1 eV lower (3% of a mean formation energy) in 6 of them, by at most 0.8 eV. The larger ones among them had had about 50 to 65 starts on PET-MAD, where later ones have 112."], "first_starts_that_became_something_else_on_PET-MAD": {"Rh(CO)* + acac*": 3}, "formation_energy_eV": {"reaction": "Rh(solid) + 6 CH4(g) + 3 H2O(g) → Rh(acac)(CO)* + 11.5 H2(g)", "rev-vdW-DF2": 4.73, "r²SCAN+rVV10": 5.34, "optB88-vdW": 4.42, "RPBE": 7.16, "range": "2.74 eV, 51% of their mean size (0.92 eV without RPBE)", "signs": "agree"}, "in_rev-vdW-DF2": {"bonded": "Rh to 4 Rh and 2 Si; O to 1 Si (×2)", "bonds_to_the_slab_Å": {"Rh1–Si(s)": [2.38, 2.53], "Rh1–Rh(s)": [2.76, 2.86, 2.96, 3.0], "O7–Si(s)": [1.76], "O15–Si(s)": [1.76]}, "own_bonds_Å": {"C2–C6": 1.49, "C6–O7": 1.32, "Rh1–C8": 2.38, "C6–C8": 1.41, "C8–C10": 1.43, "C10–C11": 1.5, "C10–O15": 1.31, "Rh1–C16": 1.85, "C16–O17": 1.16}, "bader_charge_e": -1.35, "bader_charges_e": {"Rh1": -0.09, "C2": 0.0, "C6": 0.69, "O7": -1.34, "C8": -0.08, "C10": 0.69, "C11": 0.03, "O15": -1.33, "C16": 0.91, "O17": -1.13}, "work_function_eV": {"clean": 4.84, "with_it": 4.15}, "d_band_centre_of_the_bonded_atoms_when_clean_eV": -2.06, "largest_move_of_a_slab_atom_Å": 0.24, "poses_and_their_eV_above_it_on_the_structures_mesh": [["Rh to 4 Rh and 2 Si; O to 1 Si (×2)", 0.0], ["Rh to 4 Rh and 2 Si; O to 1 Si", 0.34], ["Rh to 4 Rh and 2 Si; O to 1 Si", 0.44], ["Rh to 2 Rh and 2 Si; O to 1 Si", 0.56], ["Rh to 4 Rh and 2 Si; C to 1 Rh; O to 1 Si; C to 1 Si", 0.62]], "structure_Å": "Rh1 0.00 0.00 1.04; C2 -1.78 -3.05 2.70; H3 -2.31 -3.40 1.79; H4 -2.26 -2.15 3.08; H5 -1.86 -3.87 3.44; C6 -0.34 -2.84 2.37; O7 0.30 -3.88 1.88; C8 0.31 -1.64 2.74; H9 -0.26 -1.05 3.46; C10 1.71 -1.33 2.71; C11 2.30 -0.47 3.79; H12 2.86 -1.14 4.47; H13 3.02 0.24 3.37; H14 1.54 0.07 4.37; O15 2.61 -1.89 1.94; C16 0.69 1.45 1.97; O17 1.08 2.32 2.63; Si(s) -0.06 0.01 -1.48; Rh(s) 0.10 2.33 -0.77; Rh(s) 0.63 -2.18 -0.92; Rh(s) -2.03 -1.18 -0.58; Rh(s) 2.20 0.40 -0.56; Si(s) -1.90 1.16 0.19; Si(s) 0.38 -4.37 0.19; Si(s) 2.75 -1.84 0.19"}, "run_times": ["a search for a fragment's poses with the learned potential PET-MAD (113 atoms): 1,084 s on 16 vCPUs (AMD EPYC).", "relaxations with a learned potential, and not DFT (113 atoms): 44 s on one shared H100.", "rev-vdW-DF2 relaxation of a slab, 6 runs (96 to 113 atoms): 34 to 645 s each on 16 vCPUs (AMD EPYC, AMD EPYC 9755).", "rev-vdW-DF2 single point on a slab, with a search for lower electronic states, 3 runs (96 to 113 atoms): 30 to 650 s each on 16 vCPUs (AMD EPYC, AMD EPYC 9755).", "r²SCAN+rVV10 single point on a slab, with a search for lower electronic states, 2 runs (96 to 113 atoms): 138 to 431 s each on 16 vCPUs (AMD EPYC, AMD EPYC 9755).", "optB88-vdW single point on a slab, with a search for lower electronic states, 2 runs (96 to 113 atoms): 26 to 110 s each on 16 vCPUs (AMD EPYC, AMD EPYC 9755).", "RPBE single point on a slab, with a search for lower electronic states, 2 runs (96 to 113 atoms): 19 to 70 s each on 16 vCPUs (AMD EPYC, AMD EPYC 9755).", "rev-vdW-DF2 force constants of an adsorbate by finite differences in the DFT code, 3 runs (113 atoms): 1,554 to 2,094 s each on 16 vCPUs (AMD EPYC 9755)."]}